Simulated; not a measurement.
{"formula": "WO3", "space_group": "P-42_1m", "property": "core-level binding energy in X-ray photoemission", "of": {"line": "O 1s"}, "method": {"name": "HSE06 without the valence electrons' spin–orbit coupling, with a core electron taken out of one atom in a supercell of 64 atoms, and the valence electrons relaxed (ΔSCF)", "program": "dft", "known_error": "In our tests without moments, this calculation in HSE06 missed 25 measured lines of B to Ti by 0.45 eV on average, mostly on the low side."}, "notes": ["The hole leaves the supercell charged. The DFT code adds 0.42 eV for its periodic images, with the electrons' permittivity of 4.6 to 5.5 that it gives in r²SCAN.", "Counted from the valence band's top, an energy tells as much of that top as of the atom's charge, and a spectrum that is counted from the Fermi level would lie higher.", "The sites of O are numbered as the structure lists them, and a value without a site is the mean over its atoms.", "The energies are the calculation's own, with no measured line to set their scale. In the supercell, the DFT code's search for a lower state of the electrons was off. Satellites, vibrations and surfaces are left out.", "The remaining notes are on the crystal's structure and ground state.", "The gap in r²SCAN is typically 20 to 30% too narrow, by our tests."], "structure": {"cell": {"a": 7.563, "c": 3.901}, "sites": [["W", "4e", 0.2309, 0.7309, 0.0599], ["O", "4e", 0.2437, 0.7437, 0.5093], ["O", "8f", 0.0057, 0.2509, 0.005]], "relaxed_in": "r²SCAN", "starting_structure": "a calculated one from the Materials Project"}, "values": {"binding_energy_from_the_valence_band_top_eV": 527.02, "binding_energy_from_the_valence_band_top_by_site_eV": {"O1": 527.09, "O2": 526.98}, "counted_from": "the valence band's top"}, "ground_state": {"method": "r²SCAN", "program": "dft", "energy_above_hull_meV_per_atom": 0, "magnetic_order": "none"}, "notes_on_the_results": {"notes": ["The same calculation in plain r²SCAN gives a mean of 528.36 eV. Part of that difference is the core's own, and alike in all of the element's crystals."]}, "run_times": {"this_property": ["HSE06 single point (16 atoms, 32 k-points): 18 s on 16 vCPUs (AMD EPYC).", "r²SCAN DFPT permittivity and Born charges with their ground state (16 atoms, 80 k-points, further k-points of its own for the field's response): 43 s on 16 vCPUs (AMD EPYC).", "pydefect, image-charge correction: 1 s on 4 vCPUs (AMD EPYC).", "HSE06 ΔSCF core-level binding energy from a ground state and a spin-polarised core-hole run, 2 runs (64 atoms, 2×2×2 k-mesh): 16 to 25 min each on 32 vCPUs (AMD EPYC).", "r²SCAN single point (16 atoms, 32 k-points): 6 s on 4 vCPUs (AMD EPYC).", "r²SCAN ΔSCF core-level binding energy from a ground state and a spin-polarised core-hole run, 2 runs (64 atoms, 2×2×2 k-mesh): 48 to 71 s each on 16 vCPUs (AMD EPYC).", "Together these used 22 vCPU-hours."]}}